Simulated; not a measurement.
{"material": "amorphous Si₇₆N₂₄ at 2.386 g/cm³", "family": "covalent amorphous films", "design": {"base": "Si", "second": "N", "second_percent": 24, "third": null, "third_percent": 0, "fourth": null, "fourth_percent": 0, "packing": 94}, "nominal_atomic_percent": {"N": 24.0, "Si": 76.0}, "method": "One cell of this glass, which learned potentials quenched from the melt and DFT then relaxed. One cell's values scatter about the glass's. Springs hindered gas molecules from forming while it was hot, and where there is Si they also hinder any O from bonding to C or H. The density is an input. So fast a quench leaves far more dangling bonds than a real film has, and the composition may really crystallise or unmix. VASP then calculated the cells in r²SCAN+rVV10 at one k-point, without spin. A cell counts as relaxed if no force is over 0.15 eV/Å. A learned potential proposes how the ions follow a strain or a field, and directions in which it slides are pinned. That can leave one cell's modulus a fifth too high. The moduli are Voigt's averages, an upper bound. Neighbours are counted within 0.4 Å of the sum of their covalent radii but not across four-membered rings, and their means are over the atoms other than hydrogen. The mean bond length averages each kind of bond's median, and leaves out bonds to hydrogen. The formation energy is from the elements' crystals and molecules, whose runs had their own cutoff and k-meshes, with no correction. The electrons' responses are plain r²SCAN's. The spectrum is of independent electrons on a finer mesh, with the empty bands raised by HSE06's shift. The index is at 633 nm, from ε∞ in a finite field, with that spectrum's dispersion. A defect's absorption can pull a cell's index below √ε∞.", "check_against_measurements": {"summary": "Against measurements on deposited films, at their measured densities, this method's mean error, and its root-mean-square error in a change, were: Young's modulus 15% high and 31% (9 cases, and 4 with no value); index 31% high and 76% (10 cases, and 7 with no value); dielectric constant κ 4% low and 23% (13 cases, and 1 with no value). Over amorphous materials of all sorts, they were 1% high and 2% for 50 bond lengths, and 1% high and 13% for 53 coordination numbers. The index did no better than predicting no change. No formation energy or thermal conductivity was compared.", "properties": {"Young's modulus": {"bar": "missed, with an error in a change of 31%, against a bar of 22% and 143% for predicting no change", "least_change_taken_as_resolved": "37%"}, "dielectric constant κ": {"bar": "missed, with an error in a change of 23%, against a bar of 15% and 40% for predicting no change", "least_change_taken_as_resolved": "27%"}, "mean bond length": {"bar": "missed, with an error in a change of 2.7% among films, against a bar of 2% and 22% for predicting no change", "least_change_taken_as_resolved": "4%"}, "mean coordination number": {"bar": "missed, with an error in a change of 13% (15% among films), against a bar of 10% and 69% for predicting no change", "least_change_taken_as_resolved": "17%"}}, "failed": {"refractive index": "an error in a change of 76%, against a bar of 3.5% and 18% for predicting no change"}}, "atoms_in_the_cell": {"N": 24, "Si": 76}, "density_g_per_cm3": 2.386, "youngs_modulus_gpa": 133.456, "mean_coordination": 3.72, "mean_bond_length_angstrom": 2.149, "formation_energy_ev_per_atom": -0.201, "pressure_gpa": -4.019, "bulk_modulus_gpa": 76.397, "shear_modulus_gpa": 55.199, "failures": [], "structure_from_the_learned_potential": {"cubic_cell_side_angstrom": 11.98, "positions_angstrom": {"N": [[7.629, 9.26, 6.278], [6.029, 0.45, 9.761], [4.009, 8.582, 2.722], [3.988, 7.834, 8.053], [3.4, 1.543, 1.471], [5.177, 9.749, 9.775], [9.403, 8.288, 8.237], [4.197, 5.04, 7.191], [3.651, 8.673, 11.87], [2.188, 9.471, 6.559], [9.715, 0.064, 9.626], [2.732, 10.764, 1.452], [6.769, 7.63, 8.58], [4.853, 11.669, 3.122], [7.556, 11.428, 2.369], [8.083, 2.352, 9.361], [7.713, 10.992, 11.507], [3.191, 3.146, 5.223], [11.933, 10.394, 1.196], [5.257, 3.221, 9.33], [1.946, 6.612, 6.744], [7.635, 10.37, 8.783], [1.628, 8.337, 2.187], [4.857, 11.346, 0.077]], "Si": [[9.17, 7.113, 11.615], [11.963, 8.776, 1.886], [3.223, 0.602, 7.687], [4.01, 8.821, 6.617], [3.006, 9.052, 1.416], [7.784, 7.683, 5.526], [9.811, 3.78, 5.609], [8.77, 0.477, 6.157], [7.115, 10.839, 5.728], [4.343, 7.169, 11.206], [11.297, 7.635, 5.399], [11.323, 6.771, 0.574], [1.623, 10.913, 7.575], [8.86, 7.48, 3.458], [1.912, 5.067, 3.078], [1.737, 3.029, 4.258], [3.817, 3.328, 10.389], [4.047, 11.882, 1.544], [1.01, 8.062, 6.996], [0.55, 6.165, 10.508], [7.59, 7.982, 1.473], [9.421, 1.388, 8.529], [2.041, 10.379, 4.91], [10.437, 11.286, 0.929], [6.737, 2.089, 0.65], [6.358, 10.799, 3.44], [2.395, 6.35, 5.023], [5.699, 8.571, 3.097], [10.363, 11.503, 4.575], [3.212, 6.267, 7.924], [5.781, 4.974, 4.056], [10.523, 2.901, 11.356], [1.056, 0.231, 10.823], [7.948, 1.214, 2.572], [3.946, 11.789, 4.637], [8.741, 10.691, 10.084], [1.711, 1.668, 2.176], [5.222, 8.081, 9.258], [7.598, 5.407, 11.019], [7.208, 5.876, 8.746], [4.967, 11.009, 6.786], [1.243, 11.555, 1.117], [9.398, 4.986, 7.841], [11.59, 2.846, 1.533], [4.001, 4.694, 5.471], [0.426, 8.3, 9.417], [9.646, 7.106, 6.969], [11.974, 2.573, 8.278], [11.972, 2.445, 5.875], [6.193, 2.452, 6.583], [1.791, 10.237, 9.85], [4.422, 2.854, 0.807], [5.574, 4.308, 7.941], [8.208, 3.113, 10.998], [8.225, 10.398, 1.095], [2.115, 1.818, 9.426], [5.924, 6.201, 0.634], [4.394, 4.872, 2.128], [7.829, 8.89, 7.963], [5.57, 7.216, 4.974], [7.94, 2.314, 4.941], [10.299, 1.009, 2.573], [11.694, 5.117, 2.25], [2.546, 8.349, 3.703], [10.02, 8.636, 9.841], [11.144, 4.421, 9.498], [2.858, 5.57, 10.205], [4.013, 1.78, 5.854], [0.319, 11.92, 5.771], [10.527, 9.146, 3.793], [10.409, 5.711, 4.151], [10.767, 0.594, 10.914], [4.024, 10.137, 10.995], [6.419, 1.933, 8.929], [6.021, 10.954, 8.885], [6.336, 0.102, 11.459]]}}, "structure_relaxed_by_dft": {"cubic_cell_side_angstrom": 11.98, "positions_angstrom": {"N": [[7.628, 9.284, 6.273], [6.038, 0.46, 9.75], [4.002, 8.551, 2.729], [3.991, 7.792, 8.071], [3.381, 1.536, 1.471], [5.167, 9.745, 9.772], [9.415, 8.321, 8.226], [4.174, 5.007, 7.214], [3.67, 8.658, 11.871], [2.189, 9.432, 6.561], [9.705, 0.067, 9.626], [2.736, 10.754, 1.444], [6.778, 7.638, 8.58], [4.852, 11.689, 3.124], [7.537, 11.45, 2.376], [8.094, 2.365, 9.337], [7.716, 11.003, 11.511], [3.213, 3.134, 5.206], [11.931, 10.408, 1.184], [5.261, 3.223, 9.325], [1.933, 6.571, 6.751], [7.615, 10.366, 8.788], [1.616, 8.356, 2.177], [4.853, 11.35, 0.067]], "Si": [[9.137, 7.128, 11.625], [11.952, 8.786, 1.867], [3.214, 0.618, 7.679], [4.022, 8.755, 6.622], [3.018, 9.041, 1.417], [7.8, 7.702, 5.506], [9.814, 3.779, 5.582], [8.774, 0.487, 6.198], [7.123, 10.858, 5.73], [4.366, 7.144, 11.225], [11.309, 7.633, 5.392], [11.299, 6.79, 0.559], [1.646, 10.896, 7.57], [8.859, 7.516, 3.428], [1.898, 5.075, 3.072], [1.75, 3.023, 4.255], [3.831, 3.344, 10.4], [4.049, 11.878, 1.542], [1.0, 8.024, 7.0], [0.543, 6.194, 10.51], [7.53, 8.016, 1.491], [9.418, 1.389, 8.525], [2.062, 10.324, 4.905], [10.431, 11.312, 0.936], [6.731, 2.109, 0.64], [6.348, 10.779, 3.439], [2.405, 6.349, 5.026], [5.707, 8.553, 3.093], [10.347, 11.479, 4.556], [3.194, 6.231, 7.946], [5.815, 4.978, 4.116], [10.522, 2.892, 11.37], [1.05, 0.248, 10.821], [7.924, 1.233, 2.574], [3.971, 11.783, 4.653], [8.725, 10.693, 10.086], [1.702, 1.675, 2.176], [5.224, 8.063, 9.273], [7.592, 5.408, 11.007], [7.216, 5.89, 8.743], [4.931, 10.96, 6.792], [1.254, 11.558, 1.107], [9.397, 4.993, 7.827], [11.585, 2.856, 1.547], [4.0, 4.694, 5.482], [0.415, 8.328, 9.408], [9.661, 7.129, 6.964], [11.969, 2.564, 8.28], [0.003, 2.438, 5.866], [6.217, 2.485, 6.582], [1.786, 10.258, 9.854], [4.407, 2.861, 0.816], [5.586, 4.334, 7.955], [8.213, 3.126, 10.985], [8.229, 10.397, 1.119], [2.131, 1.836, 9.446], [5.942, 6.169, 0.657], [4.413, 4.863, 2.172], [7.833, 8.897, 7.953], [5.621, 7.2, 4.968], [7.946, 2.296, 4.942], [10.285, 1.029, 2.573], [11.698, 5.14, 2.224], [2.531, 8.324, 3.69], [9.998, 8.624, 9.856], [11.14, 4.421, 9.502], [2.856, 5.579, 10.223], [4.054, 1.79, 5.867], [0.325, 11.896, 5.725], [10.54, 9.142, 3.79], [10.421, 5.743, 4.124], [10.764, 0.591, 10.919], [4.01, 10.137, 10.995], [6.424, 1.943, 8.911], [6.006, 10.958, 8.885], [6.337, 0.108, 11.458]]}}, "run_times": ["melt and quenches on learned NEPs in LAMMPS, and an anneal on PET-MAD-S 1.6, 6 runs (100 atoms): 3,884 to 4,768 s each on 4 vCPUs (AMD EPYC).", "r²SCAN+rVV10 relaxation in VASP, 6 runs (100 atoms): 493 to 1,340 s each on 16 vCPUs (AMD EPYC, Intel Xeon).", "r²SCAN response to a field in VASP, with no result: 84 s on 16 vCPUs (AMD EPYC).", "r²SCAN+rVV10 elastic constants in VASP, 6 runs (100 atoms): 921 to 1,435 s each on 16 vCPUs (AMD EPYC, Intel Xeon).", "HSE06 levels in VASP, 4 runs (100 atoms): 130 to 325 s each on 16 vCPUs (AMD EPYC, Intel Xeon).", "r²SCAN optical spectrum in VASP, 4 runs (100 atoms): 517 to 743 s each on 16 vCPUs (AMD EPYC, Intel Xeon).", "r²SCAN response to a field in VASP, 3 runs (100 atoms): 1,839 to 2,850 s each on 16 vCPUs (AMD EPYC).", "r²SCAN+rVV10 force constants in VASP, 3 runs (100 atoms): 681 to 891 s each on 16 vCPUs (AMD EPYC, Intel Xeon).", "r²SCAN response to a field in VASP (again, by damped steps, as the Born charges had missed their sum rule) (100 atoms): 8,568 s on 16 vCPUs (AMD EPYC)."]}